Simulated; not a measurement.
{"formula": "Rh3Ir2Pt3", "space_group": "Immm", "property": "orbital make-up of the electronic states", "method": {"name": "r²SCAN, with Löwdin's projections of the states", "program": "our DFT code", "known_error": "In our tests on 61 crystals, our DFT code and VASP agreed within 0.05 eV on a centre and 1 point on a share nine times in ten, but another choice of orbitals often changes a share by 10 to 60% of itself, and typically moves a centre by 0.1 eV, or by 0.3 for an early metal's d and 0.7 for a metal's p."}, "notes": ["Our DFT code projects the states on free atoms' orbitals, made orthogonal by Löwdin's method, and our own script averages over energy, so counts and shares are approximate.", "A shell's centre is the mean energy of the middle 80% of its filled states, over all its element's atoms, and its marks are the means around their 10% and 90% points. Its count includes its share of the bonds, so a formally empty shell has one too.", "Energies are from the Fermi level, and states are counted down to −12 eV. A shell may have gaps between its marks, so its centre is a mean and needn't be a level. Weight in a distant band can pull a mark far out, and the centre too.", "Densities of states are of both spins, and are converged to about 5%, except beside narrow peaks and in dips. Those at the Fermi level are averaged over about 0.1 eV, so beside a steep edge they take in its tail.", "The rest of the states lies in shells that aren't named, such as most elements' outer s, or in no orbital, as between the atoms. Most metals' empty p shells aren't projected on, so their neighbours' counts and shares take in part of that weight.", "These states are calculated without spin–orbit coupling, which would split Ir 5d and Pt 5d."], "structure": {"cell": {"a": 3.858, "b": 3.86, "c": 15.495}, "sites": [["Rh", "2a", 0, 0, 0], ["Rh", "4j", 0.5, 0, 0.3712], ["Ir", "4i", 0, 0, 0.2503], ["Pt", "2c", 0.5, 0.5, 0], ["Pt", "4j", 0.5, 0, 0.1267]], "relaxed_in": "r²SCAN", "starting_structure": "a calculated one from the Alexandria database"}, "values": {"filled_shells": {"Rh 4d": {"electrons_per_atom": 8.2, "centre_eV": -2.96, "lower_mark_eV": -6.0, "upper_mark_eV": -0.6}, "Ir 5d": {"electrons_per_atom": 7.8, "centre_eV": -3.79, "lower_mark_eV": -6.7, "upper_mark_eV": -0.8}, "Pt 5d": {"electrons_per_atom": 8.8, "centre_eV": -4.0, "lower_mark_eV": -6.4, "upper_mark_eV": -1.1}}, "states_at_the_fermi_level_per_eV_per_atom": 1.22, "mean_states_per_eV_per_atom_in_ranges_from_the_fermi_level": {"−1.5 to 0 eV": 1.12, "−0.3 to 0 eV": 1.13, "0 to 0.3 eV": 1.51, "0 to 1.5 eV": 0.9}, "shares_at_the_fermi_level_percent": {"Rh 4d": 43, "Pt 5d": 28, "Ir 5d": 25, "the rest": 4}, "states_at_the_fermi_level_per_eV_per_atom_of_its_element": {"Rh 4d": 1.39, "Ir 5d": 1.24, "Pt 5d": 0.9}}, "ground_state": {"method": "r²SCAN", "program": "our DFT code", "energy_above_hull_meV_per_atom": 35, "magnetic_order": "none"}, "notes_on_the_results": {"notes": ["Within 1.5 eV of the Fermi level the density of states, per eV and atom and averaged over about 0.1 eV, is highest (1.65) at +0.30 eV. Within 1.5 eV of the Fermi level it is lowest (0.21) at +1.40 eV."]}, "run_times": {"this_property": ["Our DFT code, r²SCAN single point with density of states (8 atoms, 10×10×10 k-mesh, 18×18×18 k-mesh for the density of states): 46 s on 16 vCPUs (AMD EPYC)."]}}